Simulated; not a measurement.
{"formula": "C3H8CaNO7P", "space_group": "P2_1", "property": "band gap under pressure", "method": {"name": "r²SCAN+rVV10, from cells of slightly less and more volume with the shape and atoms relaxed, at 0 K", "program": "dft", "known_error": "In our tests of r²SCAN on nine mostly stiff crystals without moments, the gap's dE/d ln V was on average 1.0 eV from the measured one and its dE/dP 7 meV per GPa, though a soft crystal's error per GPa can be many times that."}, "notes": ["The remaining notes are on the crystal's structure and ground state.", "The gap in r²SCAN+rVV10 is typically 20 to 30% too narrow, by our tests."], "structure": {"cell": {"a": 5.49, "b": 12.517, "c": 5.684, "beta": 104.91}, "sites": [["Ca", "2a", 0.0508, -0.0031, 0.0412], ["C", "2a", 0.1359, 0.2407, 0.8341], ["C", "2a", 0.2191, 0.207, 0.6104], ["C", "2a", 0.4935, 0.7141, 0.3301], ["P", "2a", 0.367, 0.5508, 0.5766], ["O", "2a", 0.0513, 0.3326, 0.8406], ["O", "2a", 0.1659, 0.1728, 0.0028], ["O", "2a", 0.1805, 0.5026, 0.3567], ["O", "2a", 0.2754, 0.5518, 0.8062], ["O", "2a", 0.3617, 0.9298, 0.8511], ["O", "2a", 0.3738, 0.0002, 0.3904], ["O", "2a", 0.3921, 0.6784, 0.5245], ["N", "2a", 0.0943, 0.2749, 0.3998], ["H", "2a", 0.0973, 0.7713, 0.6231], ["H", "2a", 0.1309, 0.2431, 0.2411], ["H", "2a", 0.1591, 0.125, 0.5643], ["H", "2a", 0.1466, 0.3548, 0.4194], ["H", "2a", 0.3622, 0.9512, 0.6845], ["H", "2a", 0.434, 0.7972, 0.2963], ["H", "2a", 0.417, 0.6678, 0.1638], ["H", "2a", 0.5106, 0.9636, 0.9568]], "relaxed_in": "r²SCAN+rVV10", "starting_structure": "a measured one from the Crystallography Open Database"}, "values": {"gap_slope_with_pressure_meV_per_GPa": 57.3, "gap_slope_with_log_volume_eV": -2.09, "least_direct_gap_slope_with_log_volume_eV": -2.22, "hydrostatic_bulk_modulus_GPa": 36.4}, "ground_state": {"method": "r²SCAN+rVV10", "program": "dft", "energy_above_hull_meV_per_atom": 98, "band_gap_eV": 5.4, "magnetic_order": "none"}, "notes_on_the_results": {"notes": ["With 2% less and more volume (steps of 0.02 in ln V), and the shape and atoms relaxed, the pressure changes by +0.78 and −0.68 GPa, which is a bulk modulus of 36.4 GPa. Each 1% of volume changes a by 0.35%, b by 0.48% and c by 0.16%, and the angles too.", "The r²SCAN+rVV10 gap changes by +43 meV when squeezed and by −40 meV when stretched, so dE/d ln V is −2.09 eV and dE/dP is 57.3 meV per GPa.", "The least direct gap changes by +45 meV when squeezed and by −44 meV when stretched, so its dE/d ln V is −2.22 eV and its dE/dP is 60.9 meV per GPa."]}, "run_times": {"this_property": ["r²SCAN+rVV10 relaxation in a fixed cell, 7 runs (42 atoms, 96 k-points): from 47 s (5 steps) to 78 s (10 steps) on 16 vCPUs (AMD EPYC), summing to 7.7 min.", "r²SCAN+rVV10 single point with band energies, 3 runs (42 atoms, 24 k-points, bands at 44 k-points): 17 to 19 s each on 16 vCPUs (AMD EPYC), summing to 54 s.", "Together these used 2.3 vCPU-hours."]}}